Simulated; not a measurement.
{"formula": "Ca2Zn3Si", "space_group": "Fmmm", "property": "relaxed structure and formation energy", "method": {"name": "r²SCAN", "program": "dft", "known_error": "On alloys and other crystals with few anions or none in our tests, it missed measured formation enthalpies by 0.05 eV per atom and volumes by 1.5% on average. Its competing phases and elements may have used any of our builds. Put on one zero, their energies agreed within 0.13 meV per atom in nine of ten, but about one magnetic run in fifty ended in another state."}, "notes": ["A learned potential took the relaxation's first steps, and DFT finished it. No distortion of lower symmetry was looked for, except any that an order of spins or orbitals brings, so the crystal may be unstable against one.", "The hull is built from a list of measured and predicted phases of these elements, in the same method. Most of those were relaxed by a learned potential and then loosely by DFT, which in a few left the potential's cell as it was.", "The states at the Fermi level are averaged over about 0.1 eV.", "A label such as Ca1 counts that element's sites, in the structure's order.", "The formation energy is relative to fcc Ca, hcp Zn and diamond Si.", "Our list of phases has no other structure of this formula, so none was compared."], "structure": {"cell": {"a": 7.467, "b": 8.794, "c": 15.146}, "sites": [["Ca", "8f", 0.25, 0.25, 0.25], ["Ca", "8g", 0.2429, 0, 0], ["Zn", "8i", 0, 0, 0.1691], ["Zn", "16m", 0, 0.2451, 0.4163], ["Si", "8i", 0, 0, 0.3354]], "relaxed_in": "r²SCAN", "before_relaxation": {"source": "a calculated one from the Alexandria database", "space_group": "Fmmm", "cell": {"a": 7.391, "b": 8.897, "c": 15.364}, "sites": [["Ca", "8f", 0.25, 0.25, 0.25], ["Ca", "8g", 0.2443, 0, 0], ["Zn", "8i", 0, 0, 0.169], ["Zn", "16m", 0, 0.245, 0.4161], ["Si", "8i", 0, 0, 0.335]]}}, "values": {"formation_energy_eV_per_atom": -0.384, "energy_above_hull_meV_per_atom": 40, "cohesive_energy_eV_per_atom": 2.59, "band_gap_eV": 0.0, "states_at_fermi_level_per_eV_per_atom": 0.51, "unenhanced_sommerfeld_coefficient_mJ_per_K2_per_mol_of_atoms": 1.21, "density_g_per_cm3": 4.07, "volume_Å3_per_atom": 20.72, "magnetic_order": "none", "dimensions_of_bonding": 3, "is_polar": false, "nearest_neighbours_Å": {"Zn–Si": 2.48, "Ca–Zn": 3.13}, "neighbours": {"Ca1": "8 Zn (4 at 3.13 and 4 at 3.14 Å) and 4 Si at 3.16 Å", "Ca2": "10 Zn (2 at 3.14 and 8 at 3.15 Å), 2 Si at 3.15 Å and 1 Ca at 3.63 Å", "Zn1": "1 Si at 2.52 Å, 2 Zn at 2.59 Å and 6 Ca (4 at 3.13 and 2 at 3.14 Å)", "Zn2": "1 Si at 2.48 Å, 2 Zn at 2.54 and 2.59 Å and 6 Ca (2 at 3.14 and 4 at 3.15 Å)", "Si": "3 Zn (2 at 2.48 and 1 at 2.52 Å) and 6 Ca (2 at 3.15 and 4 at 3.16 Å)"}, "lowest_mixture_of_other_formulas": [{"formula": "CaZn2", "space_group": "Imma", "share_of_atoms": 0.5, "formation_energy_eV_per_atom": -0.318, "structure_is_from": "the Materials Project"}, {"formula": "CaZnSi", "space_group": "P6_3/mmc", "share_of_atoms": 0.5, "formation_energy_eV_per_atom": -0.53, "structure_is_from": "the Materials Project"}], "energy_above_that_mixture_meV_per_atom": 40}, "notes_on_the_results": {"notes": ["The relaxed crystal is itself among the listed phases, one from Alexandria.", "No lower state came from starting with parallel spins."]}, "run_times": {"relaxation_and_ground_state": ["The learned potential PET-MAD, first guess at the structure, which DFT may not use (12 atoms): 9 s on 4 vCPUs (AMD EPYC).", "r²SCAN single point, 4 runs (12 atoms): from 11 s (128 k-points, light settings) to 20 s (128 k-points, spin-polarised, light settings) on 4 vCPUs (AMD EPYC), summing to 69 s.", "r²SCAN single point (12 atoms, 400 k-points): 11 s on 16 vCPUs (AMD EPYC).", "r²SCAN relaxation, 2 runs (12 atoms, 5 steps): 11 s (189 k-points) and 12 s (400 k-points) on 16 vCPUs (AMD EPYC).", "r²SCAN single point with band energies (12 atoms, 189 k-points, bands at 193 k-points): 18 s on 16 vCPUs (AMD EPYC).", "Together these used 19 vCPU-minutes."]}}